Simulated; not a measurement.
{"formula": "BaCaZnO3", "space_group": "Cmcm", "property": "relaxed structure and formation energy", "method": {"name": "r²SCAN", "program": "dft", "known_error": "On oxides and halides in our tests, it missed measured formation enthalpies by 0.07 eV per atom and volumes by 1% on average. Its competing phases and elements may have used any of our builds. Put on one zero, their energies agreed within 0.13 meV per atom in nine of ten, but about one magnetic run in fifty ended in another state."}, "notes": ["A learned potential took the relaxation's first steps, and DFT finished it. No distortion of lower symmetry was looked for, except any that an order of spins or orbitals brings, so the crystal may be unstable against one.", "The hull is built from a list of measured and predicted phases of these elements, in the same method. Most of those were relaxed by a learned potential and then loosely by DFT, which in a few left the potential's cell as it was.", "A label such as O1 counts that element's sites, in the structure's order.", "The formation energy is relative to bcc Ba, fcc Ca, hcp Zn and O₂ molecules.", "Our list of phases has no other structure of this formula, so none was compared.", "The gap in r²SCAN is typically 20 to 30% too narrow, by our tests."], "caution": "Some of these results are doubtful; see the notes after them.", "values": {"formation_energy_eV_per_atom": -2.496, "energy_above_hull_meV_per_atom": 86, "cohesive_energy_eV_per_atom": 4.85, "band_gap_eV": 3.36, "gap_is_direct": true, "least_direct_gap_eV": 3.36, "density_g_per_cm3": 5.11, "volume_Å3_per_atom": 15.76, "magnetic_order": "none", "dimensions_of_bonding": 3, "is_polar": false, "nearest_neighbours_Å": {"Zn–O": 1.92, "Ca–O": 2.39, "Ba–O": 2.79}, "neighbours": {"Ba": "8 O (2 at 2.79, 4 at 2.82 and 2 at 3.33 Å) and 3 Zn (2 at 3.21 and 1 at 3.22 Å) [1 more O at 3.74 Å]", "Ca": "6 O at 2.39 Å [CaO₆ octahedron, angles 84 to 96°]", "Zn": "4 O (2 at 1.92 and 2 at 2.05 Å) [ZnO₄ tetrahedron, angles 108 to 118°]", "O1": "2 Zn at 2.05 Å (118° apart), 2 Ca at 2.39 Å and 2 Ba at 2.79 Å", "O2": "1 Zn at 1.92 Å, 2 Ca at 2.39 Å and 3 Ba (2 at 2.82 and 1 at 3.33 Å)"}, "shortest_distances_of_other_pairs_Å": {"Ca–Zn": 2.89, "Ba–Ba": 3.52, "Ca–Ca": 3.52, "Zn–Zn": 3.52, "Ba–Ca": 3.77}, "lowest_mixture_of_other_formulas": [{"formula": "BaZnO2", "space_group": "P3_121", "share_of_atoms": 0.667, "formation_energy_eV_per_atom": -2.263, "structure_is_from": "the Materials Project"}, {"formula": "CaO", "space_group": "Fm-3m", "share_of_atoms": 0.333, "formation_energy_eV_per_atom": -3.219, "structure_is_from": "the Materials Project"}], "energy_above_that_mixture_meV_per_atom": 86}, "structure": {"cell": {"a": 3.517, "b": 11.813, "c": 9.103}, "sites": [["Ba", "4c", 0, 0.254, 0.25], ["Ca", "4a", 0, 0, 0], ["Zn", "4c", 0, 0.5268, 0.25], ["O", "4c", 0, 0.9373, 0.25], ["O", "8f", 0, 0.3779, 0.5789]], "relaxed_in": "r²SCAN", "before_relaxation": {"source": "a calculated one from the Alexandria database", "space_group": "Cmcm", "cell": {"a": 3.554, "b": 11.972, "c": 9.312}, "sites": [["Ba", "4c", 0, 0.2505, 0.25], ["Ca", "4a", 0, 0, 0], ["Zn", "4c", 0, 0.5233, 0.25], ["O", "4c", 0, 0.9328, 0.25], ["O", "8f", 0, 0.3799, 0.5811]]}}, "notes_on_the_results": {"notes": ["In a separate calculation of its elastic constants at 0 K, a strain lowered the structure's energy, so it came out mechanically unstable. These values are for it undistorted.", "Through its 8 O, Ba shares faces with 2 Ba, edges with 4 Ba, 6 Ca and 3 Zn, and corners with 4 Ca and 4 Zn. Through its 6 O, Ca shares edges with 6 Ba, 2 Ca and 4 Zn, and corners with 4 Ba and 2 Ca (Ca–O–Ca 144°). Through its 4 O, Zn shares edges with 3 Ba and 4 Ca, and corners with 4 Ba and 2 Zn (Zn–O–Zn 118°).", "No moments survive from a start with parallel spins.", "The band gap is direct, at Γ."]}, "run_times": {"relaxation_and_ground_state": ["The learned potential PET-MAD, first guess at the structure, which DFT may not use (12 atoms): 19 s on 4 vCPUs (AMD EPYC).", "r²SCAN single point, 2 runs (12 atoms): 13 s (81 k-points, spin-polarised) and 16 s (192 k-points) on 4 vCPUs (AMD EPYC).", "r²SCAN relaxation (12 atoms, 81 k-points, 5 steps): 18 s on 4 vCPUs (AMD EPYC).", "r²SCAN single point with band energies, 2 runs (12 atoms, 81 k-points): 9 s (bands at 4 k-points) and 20 s (bands at 82 k-points) on 4 vCPUs (AMD EPYC).", "Together these used 6.3 vCPU-minutes."]}}